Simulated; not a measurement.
{"material": "amorphous SiO₂/largely crystalline HfO₂ with an oxide layer of 75% Be and 25% Sc", "family": "dipole layers between amorphous silica and largely crystalline hafnia", "design": {"dopant": "Sc", "codopant": "Be", "share": 75}, "added_cations_1e14_per_cm2": {"Be": 5.44, "Sc": 1.81}, "method": "Learned potentials made this structure. NEP89 quenched the two films, and PET-MAD relaxed them, and then, with every mass set to 25 u, melted the middle of the stack at 5000 K, held it at 3200 K for 4.5 ps, cooled it to 1400 K in 9 ps and then to 100 K, and relaxed it. r²SCAN at 500 eV (PAW, Γ point, dipole correction) then relaxed it for up to 12 steps, towards 0.12 eV/Å. Atoms tagged 0 stayed where the potentials put them, and those tagged 2 moved as one body. The undoped stacks' and crystalline oxides' values were calculated beforehand in the DFT code, with the same PAW files. A threshold shift is the vacuum step of a blank, which is the same stack with a layer of HfO₂, less this stack's.", "check_against_measurements": "This method missed its check: for six elements, differences between mean shifts were 0.32 V off, where 0.25 was allowed and predicting no change gives 0.44. That supports a large change's direction, and not its size. The other quantities are unchecked. No measured shift was compared for Be. Measured with Sc alone, in other stacks: −0.05 V for a whole film of its oxide, with fixed charge taken out (Adachi et al., ECS Transactions 11(4), 157, 2007).", "limits": "There is no silicon channel, gate metal or fixed charge, and the layer was put at the interface by hand. The potentials have no explicit long-range electrostatics. PET-MAD's energies favour large dipoles more than r²SCAN's do, so it probably exaggerates differences between layers. The slab's free faces can set its gap. The melt's height is fixed by an assumed volume for each oxide, which the added thickness mostly repeats.", "note": "This is one small glass. Its step scatters from glass to glass by 0.6 to 1.2 V, depending on the layer, so only the mean of many is a prediction. A state's shares are as the DFT code divides it among the atoms, and another division would give other shares.", "zero_of_the_shifts": "The blank only adds HfO₂ to HfO₂, which should shift nothing, yet its vacuum step lies 0.26 ± 0.05 V from that of the stack with no layer, for an unknown cause. So the zero of these shifts is unsure by about that much, and those from the blank were mostly more negative than the measured ones.", "threshold_shift_of_all_cells_V": {"mean": 0.051, "standard_error": 0.065, "cells": 128, "mean_from_the_stack_with_no_layer": 0.316}, "r2SCAN": {"vacuum_step_hafnia_less_silica_eV": -1.778, "slab_gap_eV": 3.816, "highest_filled_state_shares": {"Si": 0.02, "O": 0.95, "Hf": 0.01, "Be": 0.02, "Sc": 0.0}, "lowest_empty_state_shares": {"Si": 0.0, "O": 0.39, "Hf": 0.61, "Be": 0.0, "Sc": 0.0}, "threshold_shift_V": 0.178, "largest_force_left_eV_per_angstrom": 0.059, "dopants": {"Be": {"effective_coordination_number": 2.88, "oxygen_bond_angstrom": 1.568, "share_of_its_oxygens_on_Si": 0.69, "share_of_its_oxygens_on_Hf": 0.44}, "Sc": {"effective_coordination_number": 4.26, "oxygen_bond_angstrom": 2.022, "share_of_its_oxygens_on_Si": 0.67, "share_of_its_oxygens_on_Hf": 0.44}}, "Si_O_Si_bridges": 40, "oxygens_on_one_Si": 16, "O_O_bonds": 0}, "structure_from_the_learned_potentials": {"cell_angstrom": [10.5, 10.5, 28.0], "elements": "Si Si Si Si O Si O O O O O O O O Si O Si O O O O Si Si O Si O Si Si O Si O Si O O Si O O Si Si O Si O O O Si O Si O O O O O O O O Si O O O Si O O O O O O Si O O O Si O O O O Hf Hf Hf O O Hf O Hf O Hf O O Hf O O Hf Hf O O Hf Hf O O Hf Hf O O O O Hf O O Hf O Hf O O Hf O O O O O O O Hf O O O O Hf Hf O O O O O Hf Hf O O O O O O O O Hf Hf O O Be Be O O Be Sc O O Sc Be O O O Be Be", "tags": "10110101010010101001100110010000001010010001110011011111001011010101111012222222211112211112212111111122111221212121221211121121221112221212222211111111111111111", "positions_angstrom": [[5.751, 0.371, 11.487], [0.029, 0.477, 6.319], [0.418, 1.805, 12.458], [4.053, 2.857, 12.035], [0.359, 4.674, 5.68], [7.874, 5.712, 13.716], [9.82, 3.483, 7.702], [10.358, 3.149, 13.07], [0.684, 6.24, 7.889], [8.419, 4.503, 14.788], [0.181, 1.954, 5.667], [3.672, 9.9, 7.971], [10.292, 7.29, 10.382], [10.15, 7.222, 5.69], [4.892, 3.827, 9.595], [7.643, 7.976, 5.768], [10.347, 6.082, 9.263], [6.54, 6.491, 7.566], [8.519, 3.264, 5.399], [5.45, 10.466, 9.927], [2.984, 9.831, 10.399], [5.299, 6.483, 8.578], [2.772, 0.63, 7.369], [0.505, 5.959, 12.805], [8.476, 1.368, 10.62], [7.267, 3.893, 7.621], [9.726, 9.904, 8.84], [1.242, 5.813, 14.282], [4.418, 3.445, 8.07], [9.18, 8.419, 6.195], [9.658, 9.838, 5.519], [4.358, 3.107, 6.5], [4.987, 6.878, 5.488], [2.139, 1.494, 8.598], [5.756, 6.804, 15.563], [1.559, 10.446, 6.527], [2.256, 7.318, 11.283], [0.732, 6.16, 6.259], [6.57, 6.749, 5.978], [5.001, 7.987, 9.258], [3.713, 6.039, 6.15], [9.44, 8.628, 7.814], [3.912, 6.239, 7.754], [6.235, 3.333, 10.299], [4.34, 9.448, 9.369], [2.805, 5.818, 13.966], [8.556, 4.02, 8.576], [9.779, 0.637, 7.763], [7.137, 1.18, 11.525], [5.213, 8.341, 15.447], [2.232, 6.563, 5.758], [1.555, 1.537, 11.23], [5.217, 5.438, 9.754], [4.538, 1.323, 12.028], [8.64, 2.787, 9.77], [1.796, 0.576, 9.966], [7.074, 5.351, 5.328], [8.817, 5.601, 8.899], [8.72, 7.061, 14.0], [9.993, 3.36, 6.09], [0.79, 5.156, 10.26], [0.51, 8.07, 18.247], [3.708, 4.437, 5.802], [0.631, 9.981, 9.65], [3.584, 1.677, 6.411], [0.663, 6.988, 15.189], [7.146, 3.866, 5.996], [3.634, 3.379, 10.553], [2.385, 9.273, 13.07], [8.521, 10.445, 9.766], [0.93, 6.43, 11.321], [5.812, 2.971, 5.766], [1.805, 0.704, 16.66], [0.702, 6.69, 22.619], [7.705, 6.689, 22.612], [4.205, 0.07, 21.142], [5.954, 2.735, 22.242], [7.704, 0.072, 21.143], [5.954, 4.206, 20.849], [9.456, 6.734, 20.656], [9.453, 2.735, 22.249], [2.977, 3.0, 13.242], [4.323, 9.777, 17.089], [7.696, 0.371, 19.082], [0.662, 9.56, 16.807], [5.956, 6.733, 20.656], [9.455, 4.206, 20.858], [4.034, 4.24, 17.254], [4.36, 5.657, 18.906], [9.31, 10.334, 17.306], [9.465, 6.874, 18.627], [7.705, 5.32, 21.139], [7.7, 3.883, 22.669], [2.35, 5.58, 17.202], [0.705, 5.322, 21.145], [2.682, 1.952, 15.054], [4.214, 3.21, 15.438], [3.842, 0.291, 15.154], [0.657, 4.338, 17.314], [2.296, 1.643, 18.539], [0.645, 2.888, 18.802], [5.584, 9.586, 12.451], [2.451, 1.486, 20.66], [2.453, 9.458, 20.858], [9.497, 1.599, 18.491], [6.038, 3.679, 17.244], [0.678, 5.627, 19.054], [0.702, 0.073, 21.145], [5.956, 1.483, 20.659], [6.141, 6.927, 18.617], [2.45, 6.737, 20.661], [7.87, 2.852, 18.628], [4.204, 5.321, 21.14], [4.121, 2.755, 18.681], [4.206, 6.687, 22.615], [2.538, 8.638, 16.995], [9.453, 9.457, 20.853], [4.205, 3.88, 22.668], [2.283, 3.046, 16.874], [5.955, 9.455, 20.852], [6.043, 1.916, 18.52], [3.844, 0.19, 18.844], [7.848, 8.225, 18.506], [0.704, 1.44, 22.62], [4.569, 5.79, 15.956], [7.957, 4.292, 17.058], [2.454, 2.734, 22.245], [1.131, 0.995, 13.744], [7.703, 9.131, 22.67], [0.701, 9.132, 22.67], [4.612, 8.132, 18.272], [5.874, 0.54, 17.144], [2.504, 7.113, 18.394], [2.453, 7.985, 22.246], [4.205, 9.13, 22.669], [0.704, 3.883, 22.672], [0.732, 0.306, 19.007], [7.704, 1.44, 22.619], [7.715, 5.54, 18.984], [4.203, 1.438, 22.614], [2.454, 4.207, 20.856], [9.454, 1.486, 20.662], [5.955, 7.983, 22.242], [9.453, 7.984, 22.242], [7.644, 5.026, 12.281], [9.548, 2.986, 16.829], [1.171, 9.908, 13.855], [9.994, 7.746, 14.564], [9.656, 1.118, 11.714], [6.261, 6.112, 14.165], [9.89, 3.888, 14.31], [4.277, 9.354, 13.845], [9.525, 5.618, 17.103], [6.843, 6.471, 16.724], [4.35, 4.712, 14.136], [8.146, 9.724, 18.162], [0.705, 4.43, 15.079], [5.262, 3.865, 12.55], [0.116, 9.302, 14.846], [6.562, 4.121, 11.648], [2.449, 8.747, 11.614]]}, "structure_after_r2SCAN": {"cell_angstrom": [10.5, 10.5, 28.0], "elements": "Si Si Si Si O Si O O O O O O O O Si O Si O O O O Si Si O Si O Si Si O Si O Si O O Si O O Si Si O Si O O O Si O Si O O O O O O O O Si O O O Si O O O O O O Si O O O Si O O O O Hf Hf Hf O O Hf O Hf O Hf O O Hf O O Hf Hf O O Hf Hf O O Hf Hf O O O O Hf O O Hf O Hf O O Hf O O O O O O O Hf O O O O Hf Hf O O O O O Hf Hf O O O O O O O O Hf Hf O O Be Be O O Be Sc O O Sc Be O O O Be Be", "tags": "10110101010010101001100110010000001010010001110011011111001011010101111012222222211112211112212111111122111221212121221211121121221112221212222211111111111111111", "positions_angstrom": [[5.848, 0.35, 11.386], [0.029, 0.477, 6.319], [0.42, 1.91, 12.41], [4.237, 2.818, 12.027], [0.359, 4.674, 5.68], [7.919, 6.016, 13.557], [9.82, 3.483, 7.702], [10.322, 3.274, 12.939], [0.684, 6.24, 7.889], [8.425, 4.785, 14.62], [0.181, 1.954, 5.667], [3.672, 9.9, 7.971], [10.27, 7.353, 10.295], [10.15, 7.222, 5.69], [4.995, 3.835, 9.548], [7.643, 7.976, 5.768], [10.334, 6.098, 9.236], [6.54, 6.491, 7.566], [8.519, 3.264, 5.399], [5.446, 10.562, 9.831], [3.013, 9.889, 10.394], [5.299, 6.483, 8.578], [2.772, 0.63, 7.369], [0.415, 6.081, 12.703], [8.538, 1.386, 10.603], [7.267, 3.893, 7.621], [9.726, 9.904, 8.84], [1.252, 5.969, 14.114], [4.418, 3.445, 8.07], [9.18, 8.419, 6.195], [9.658, 9.838, 5.519], [4.358, 3.107, 6.5], [4.987, 6.878, 5.488], [2.139, 1.494, 8.598], [5.743, 7.157, 15.34], [1.559, 10.446, 6.527], [2.226, 7.427, 11.238], [0.732, 6.16, 6.259], [6.57, 6.749, 5.978], [5.02, 8.009, 9.256], [3.713, 6.039, 6.15], [9.44, 8.628, 7.814], [3.912, 6.239, 7.754], [6.429, 3.509, 10.181], [4.355, 9.469, 9.355], [2.789, 5.876, 13.712], [8.556, 4.02, 8.576], [9.779, 0.637, 7.763], [7.157, 1.262, 11.448], [5.19, 8.684, 15.212], [2.232, 6.563, 5.758], [1.546, 1.589, 11.198], [5.134, 5.463, 9.77], [4.664, 1.243, 12.139], [8.734, 2.785, 9.767], [1.8, 0.602, 9.958], [7.074, 5.351, 5.328], [8.817, 5.601, 8.899], [8.772, 7.348, 13.896], [9.993, 3.36, 6.09], [0.803, 5.221, 10.241], [0.482, 8.43, 18.104], [3.708, 4.437, 5.802], [0.639, 10.001, 9.648], [3.584, 1.677, 6.411], [0.751, 7.17, 15.017], [7.146, 3.866, 5.996], [3.844, 3.196, 10.512], [2.4, 9.454, 13.002], [8.537, 10.443, 9.783], [0.91, 6.535, 11.242], [5.812, 2.971, 5.766], [2.184, 0.896, 16.615], [0.698, 7.074, 22.416], [7.702, 7.073, 22.409], [4.202, 0.454, 20.938], [5.951, 3.119, 22.039], [7.701, 0.456, 20.94], [5.951, 4.59, 20.646], [9.453, 7.118, 20.453], [9.45, 3.118, 22.045], [3.056, 3.09, 13.081], [4.217, 10.208, 16.896], [7.675, 0.739, 18.867], [0.729, 9.937, 16.796], [5.952, 7.117, 20.453], [9.452, 4.59, 20.655], [4.028, 4.6, 17.026], [4.317, 6.086, 18.679], [9.328, 10.725, 17.118], [9.443, 7.214, 18.421], [7.702, 5.704, 20.936], [7.697, 4.266, 22.466], [2.336, 5.876, 16.983], [0.701, 5.706, 20.941], [2.729, 2.247, 14.912], [4.233, 3.551, 15.258], [3.927, 0.648, 14.912], [0.644, 4.659, 17.116], [2.343, 2.04, 18.385], [0.64, 3.24, 18.619], [5.718, 9.499, 12.237], [2.448, 1.87, 20.456], [2.45, 9.842, 20.655], [9.465, 1.977, 18.293], [6.026, 4.04, 17.044], [0.691, 5.995, 18.844], [0.699, 0.456, 20.942], [5.953, 1.867, 20.456], [6.148, 7.361, 18.407], [2.447, 7.121, 20.458], [7.848, 3.225, 18.441], [4.201, 5.705, 20.937], [4.118, 3.176, 18.513], [4.203, 7.071, 22.411], [2.542, 8.873, 16.852], [9.45, 9.841, 20.65], [4.202, 4.264, 22.464], [2.27, 3.35, 16.692], [5.952, 9.839, 20.649], [6.014, 2.271, 18.32], [3.916, 0.605, 18.731], [7.871, 8.606, 18.27], [0.7, 1.824, 22.416], [4.553, 6.131, 15.695], [7.936, 4.634, 16.856], [2.451, 3.118, 22.042], [1.156, 1.192, 13.736], [7.7, 9.515, 22.466], [0.698, 9.516, 22.467], [4.69, 8.592, 18.052], [5.818, 0.929, 16.93], [2.508, 7.376, 18.213], [2.45, 8.369, 22.043], [4.202, 9.513, 22.465], [0.701, 4.267, 22.469], [0.752, 0.664, 18.772], [7.701, 1.824, 22.415], [7.712, 5.93, 18.789], [4.2, 1.822, 22.41], [2.451, 4.591, 20.652], [9.45, 1.87, 20.459], [5.951, 8.367, 22.039], [9.45, 8.368, 22.039], [7.687, 5.294, 12.136], [9.533, 3.305, 16.644], [1.226, 10.098, 13.824], [10.071, 7.978, 14.499], [9.672, 1.122, 11.739], [6.3, 6.429, 13.971], [9.869, 4.099, 14.133], [4.348, 9.733, 13.612], [9.514, 5.946, 16.909], [6.809, 6.823, 16.526], [4.46, 4.992, 13.905], [8.148, 10.104, 17.935], [0.693, 4.604, 14.912], [5.438, 3.85, 12.494], [0.195, 9.523, 14.848], [6.69, 4.268, 11.554], [2.444, 8.842, 11.588]]}, "run_times": ["melt and quench of 2 cells with the learned potential PET-MAD, 64 runs (161 atoms): 1,920 to 4,810 s each on 4 vCPUs (AMD EPYC, Intel Xeon).", "r²SCAN relaxation, 128 runs (161 atoms): 111 to 1,269 s each on 16 vCPUs (AMD EPYC, Intel Xeon).", "HSE06 single point, 4 runs (161 atoms): 605 to 812 s each on 16 vCPUs (AMD EPYC, Intel Xeon)."]}